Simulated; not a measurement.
{"formula": "SrZn2Sb2", "space_group": "P-3m1", "property": "point defect", "of": {"defect": "interstitial Sb"}, "method": {"name": "HSE06 supercell at one k-point, with the atoms held where r²SCAN+rVV10 left them after a search in PBEsol, and corrected for its size", "program": "VASP 6.6.1, with our DFT code for the band gap and the permittivities, and pydefect 0.10.1 for the correction", "known_error": "This sort of defect wasn't checked systematically, but donors' levels deeper than 0.1 eV were 0.3 eV from measured ones on average, and anion vacancies' 0.5 eV; those tests had no host whose gap r²SCAN closes."}, "notes": ["Each charge's spin was chosen at a k-point that splits degenerate levels, and in PBEsol unless another came close there, so a higher one may be the true one. Only its likeliest places were calculated, so a lower one may have been missed. Only the nearest neighbours are listed, so longer bonds may be left out."], "caution": "Some of these results are doubtful; see the notes after them.", "values": {"host_band_gap_eV": 0.38, "stable_charges": [1, 0, -1], "transition_levels": [{"charges": "+1/0", "above_valence_band_eV": 0.19, "below_conduction_band_eV": 0.18}, {"charges": "0/-1", "above_valence_band_eV": 0.23, "below_conduction_band_eV": 0.14}]}, "structure": {"cell": {"a": 4.486, "c": 7.684}, "sites": [["Sr", "1a", 0, 0, 0], ["Zn", "2d", "1/3", "2/3", 0.3669], ["Sb", "2d", "1/3", "2/3", 0.729]], "relaxed_in": "r²SCAN+rVV10", "starting_structure": "a measured one from the Crystallography Open Database"}, "ground_state": {"method": "r²SCAN+rVV10", "program": "our DFT code", "energy_above_hull_meV_per_atom": 0, "magnetic_order": "none"}, "notes_on_the_results": {"notes": ["Charges from +1 to −3 were calculated, in a supercell of 50 atoms whose images lie 10.9 Å apart. There, at one mean-value k-point, away from Γ, VASP relaxed 20 defect structures with PBEsol, and then, with r²SCAN+rVV10, the best at each charge that the defect held. A relaxation stops, often at its first step in the second functional, once it is predicted to gain under 4 meV more in the first or 8 meV in the second, and that gain is counted. One that runs out of steps may have up to 50 meV left. The size correction (after Kumagai and Oba) uses a static permittivity of 18 to 21 by axis, from our DFT code's perturbation theory with r²SCAN. That functional gives this crystal next to no gap, so the permittivity is a rough one, from a coarse k-mesh that avoids the points of high symmetry.", "VASP then ran HSE06 on three of the defect's structures and on the perfect cell, with the atoms held. Those are the states that were stable in r²SCAN or might become so, and the hybrid hasn't tested any other charge. The valence-band top is the perfect cell's highest level, moved by r²SCAN's step from its k-point to the true top, and the gap of 0.4 eV is HSE06's by our DFT code. Spin–orbit coupling is left out, and may narrow that gap by up to a few tenths of an eV.", "As the Fermi level rises through the gap, the defect's charge goes from +1 to 0, then −1. (+1/0) lies 0.19 eV above the valence-band top and 0.18 eV below the conduction-band bottom. (0/−1) lies 0.23 eV above the valence-band top and 0.14 eV below the conduction-band bottom.", "Counting from the valence-band top, the study from r²SCAN+rVV10's energies, in the same gap, has (+1/−1) at 0.16 eV.", "At a charge of −1, it has 4 Zn at 2.52 to 3.42 Å, 1 Sb at 2.73 Å and 1 Sr at 3.43 Å, and one Zn atom has moved 0.9 Å away from it. At a charge of 0, with one unpaired electron, it has 4 Zn at 2.57 to 3.36 Å, 1 Sb at 2.71 Å and 1 Sr at 3.50 Å, and one Zn atom has moved 0.9 Å away from it. At a charge of +1, it has 6 Zn at 2.95 to 3.05 Å, 6 Sb at 3.11 to 3.26 Å and 2 Sr at 3.69 Å.", "Not every starting structure settled in the search for a distortion that traps a hole at a charge of −1, so a lower state at a charge of 0 may have been missed.", "The charge 0 is stable by only 0.02 eV, which is within this method's error, so it may not be stable at all.", "In r²SCAN+rVV10 the crystal's bands meet or nearly do, so its step to the valence-band top is rough.", "The remaining notes are on the crystal's structure and ground state.", "Learned potentials relaxed some other structures of this formula and put them higher, and DFT didn't calculate them, so one may still be lower.", "The ground state's bands, in r²SCAN+rVV10, touch or overlap only slightly, and that functional can close a real gap."]}, "run_times": {"this_property": ["Our DFT code, r²SCAN single point, 2 runs (5 atoms): 6 s (75 k-points) and 9 s (847 k-points) on 4 vCPUs (AMD EPYC).", "Our DFT code, r²SCAN single point with band energies, 2 runs (5 atoms, 375 k-points): 7 s (bands at 9 k-points) and 15 s (bands at 203 k-points) on 4 vCPUs (AMD EPYC).", "Our DFT code, r²SCAN single point with band energies (5 atoms, 375 k-points, bands at 679 k-points): 8 s on 16 vCPUs (AMD EPYC).", "Our DFT code, HSE06 single point with band energies, 4 runs (5 atoms, 144 k-points): from 32 s (bands at 1 k-point) to 52 s (bands at 4 k-points) on 16 vCPUs (AMD EPYC), summing to 3.0 min.", "Our DFT code, r²SCAN single point with band energies (5 atoms, 196 k-points, bands at 4 k-points): 6 s on 4 vCPUs (AMD EPYC).", "Our DFT code, r²SCAN DFPT permittivity and Born charges with their ground state (5 atoms, 75 k-points): 2.4 min on 4 vCPUs (AMD EPYC).", "Our DFT code, r²SCAN DFPT Γ-point phonons with their ground state (5 atoms, 75 k-points): 4.7 min on 4 vCPUs (AMD EPYC).", "pydefect, finite-size charge corrections, 24 runs: 2 to 3 s each on 4 vCPUs (AMD EPYC), summing to 56 s.", "Its runs, timed or not, include those on the perfect crystal, and the semilocal search for the defect's structures."]}}